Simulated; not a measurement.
{"material": "CrP₂ on Si(110)", "family": "metallic compounds on silicon and germanium", "design": {"semiconductor": "Si", "face": "(110)", "contact": "CrP2"}, "name": "CrP₂ on Si(110)", "semiconductor": "Si", "semiconductor_face": "(110)", "contact": "CrP2", "contact_structure": "relaxed from COD 2107004", "contact_space_group": "C2/m", "spin": "none, so any magnetic order is left out", "terminating_element": null, "segregated_element": null, "method": "Periodic cells of alternating semiconductor and contact, each with two interfaces and its own orientation of the contact, which takes the strain. The learned potential PET-MAD chose each cell's endings and arrangement. Our DFT code then relaxed all but the semiconductor's middle in r²SCAN (PAW, 480 eV). A barrier joins r²SCAN's Fermi level to the bulk's HSE06 band edges through the electrostatic potential in that middle, with spin–orbit coupling in the valence edge. It and the interface energy are means of the cell's two interfaces. The interface energy is against the bulk semiconductor and the strained contact, whose strain energy is the learned potential's, at the chemical potentials given, which are in the middle of any range that is left free, and against the pure element for any added atoms. That with no reservoir has each cell at the potentials that favour it least, of those that the two crystals allow. A relaxation has settled once its forces are under 0.12 eV/Å and the next step promises under 0.03 eV, or once they are under 0.35 eV/Å and two steps have gained under 0.03 eV.", "check_against_measurements": {"summary": "This method failed its comparison with measurements on such contacts. Against published barriers of 12 compound contacts on Si and Ge, half of them sputtered nitrides and most with one reading, it was 0.30 eV off (root mean square). The difference between two contacts was 0.36 eV off, which is worse than the 0.26 eV of predicting none, and had the right sign in only 7 of 18 pairs that differ by 0.2 eV or more. Three of the nitrides, including the worst miss, had an amorphous layer at the interface, which the calculation lacks, but it fails without them too. SiGe and interface energies are unchecked. So these values are this method's, and aren't known to be a real contact's.", "properties": {}}, "notes": ["every interface is clean and at 0 K; the search lets the outer 3 to 4 Å of each crystal mix, which for a reactive metal can take up most or all of the contact, as that may be only 11 Å thick", "the search is short and can miss the lowest arrangement, and the barriers have no image lowering or band bending", "the k-mesh is shifted to leave out the zone's centre, so states at a band's very edge aren't sampled; a negative barrier means that the Fermi level lies in the band, and its size is rough", "VASP supplied the band edges' small steps from the k-mesh to the true extrema, and the spin–orbit shift"], "electron_barrier_eV": 0.43, "hole_barrier_eV": 0.69, "hse06_band_gap_eV": 1.12, "interface_energy_J_per_m2": 1.29, "interface_energy_with_no_reservoir_J_per_m2": 1.32, "values_are": "means over the cells", "cells_without_a_result": 0, "barrier_standard_error_eV": 0.07, "barrier_standard_error_is": "from these cells' scatter", "chemical_potentials_against_the_elements_eV": {"Si": 0.0, "Cr": -0.66, "P": -0.33}, "cells": [{"contact_face": "(11-1)", "contact_strains_percent": [2.5, -1.2], "area_angstrom2": 83.7, "formula": "Cr30P61Si100", "electron_barrier_eV": 0.3, "hole_barrier_eV": 0.82, "interface_energy_J_per_m2": 1.3, "k_mesh": [4, 4, 1], "largest_force_eV_per_angstrom": 0.088, "relaxation_settled": true, "thickest_mixed_layer_angstrom": 0.3, "contact_atoms": 91, "contact_atoms_over_3.6_angstrom_from_the_semiconductors": 56, "structure_from_the_learned_potential": {"lattice_angstrom": [[7.693, 0.0, 0.0], [0.0, 10.879, 0.0], [2.527, 2.884, 38.625]], "species": ["P", "P", "P", "P", "P", "P", "P", "P", "P", "P", "P", "P", "Cr", "Cr", "Cr", "Cr", "Cr", "Cr", "P", "P", "P", "P", "P", "Si", "P", "Si", "P", "Si", "Si", "Si", "Si", "Si", "Si", "Si", "Si", "Si", "Si", "Si", "Si", "Si", "Si", "Si", "Si", "Si", "Si", "Si", "Si", "Si", "Si", "Si", "Si", "Si", "Si", "Si", "Si", "Si", "Si", "Si", "Si", "Si", "Si", "Si", "Si", "Si", "Si", "Si", "Si", "Si", "Si", "Si", "Si", "Si", "Si", "Si", "Si", "Si", "Si", "Si", "Si", "Si", "Si", "Si", "Si", "Si", "Si", "Si", "Si", "Si", "Si", "Si", "Si", "Si", "Si", "Si", "Si", "Si", "Si", "Si", "Si", "Si", "Si", "Si", "Si", "Si", "Si", "Si", "Si", "Si", "Si", "Si", "Si", "Si", "Si", "Si", "Si", "Si", "Si", "Si", "Si", "Si", "Si", "Si", "P", "P", "Si", "Si", "Si", "P", "P", "P", "P", "Cr", "Cr", "Cr", "Cr", "Cr", "Cr", "P", "P", "P", "P", "P", "P", "P", "P", "P", "P", "P", "P", "Cr", "Cr", "Cr", "Cr", "Cr", "Cr", "P", "P", "P", "P", "P", "P", "P", "P", "P", "P", "P", "P", "Cr", "Cr", "Cr", "Cr", "Cr", "Cr", "P", "P", "P", "P", "P", "P", "P", "P", "P", "P", "P", "P", "Cr", "Cr", "Cr", "Cr", "Cr", "Cr"], "cartesian_positions_angstrom": [[2.697, 3.287, -15.851], [0.167, 6.934, -15.841], [5.325, 10.556, -15.822], [2.127, 10.845, -15.52], [7.209, 3.685, -15.511], [4.669, 7.252, -15.484], [0.272, 1.694, -14.929], [2.874, 8.866, -14.78], [5.364, 5.23, -14.752], [4.826, 2.096, -14.729], [7.35, 9.322, -14.634], [2.21, 5.749, -14.611], [5.091, 8.994, -14.077], [2.475, 1.635, -13.981], [7.574, 5.315, -13.958], [3.665, 4.022, -13.93], [1.189, 7.691, -13.9], [6.346, 0.532, -13.837], [6.698, 7.37, -13.219], [4.149, 0.041, -13.186], [1.528, 3.87, -13.139], [0.655, 0.543, -12.663], [3.792, 2.653, -12.076], [6.012, 2.013, -11.904], [6.671, 4.397, -11.857], [4.416, 4.848, -11.848], [1.946, 8.182, -11.662], [1.59, 2.293, -11.522], [3.889, 9.479, -11.496], [6.015, 8.431, -11.392], [0.319, 9.698, -11.212], [7.547, 5.406, -9.85], [1.821, 6.806, -9.788], [3.837, 5.605, -9.714], [5.878, 1.261, -9.65], [5.776, 6.928, -9.572], [3.911, 10.838, -9.563], [1.974, 1.325, -9.423], [0.101, 10.876, -9.265], [1.903, 8.084, -7.732], [7.688, 4.118, -7.823], [3.891, 4.159, -7.791], [5.78, 2.735, -7.796], [3.823, 9.479, -7.658], [5.766, 8.168, -7.599], [1.965, 2.83, -7.671], [0.017, 9.444, -7.492], [5.777, 6.771, -5.736], [5.76, 1.391, -5.815], [1.933, 6.763, -5.782], [1.937, 1.405, -5.774], [0.01, 0.048, -5.707], [0.001, 5.415, -5.814], [3.835, 0.011, -5.768], [3.864, 5.423, -5.787], [0.0, 9.519, -3.846], [0.0, 4.08, -3.846], [3.846, 9.519, -3.846], [3.846, 4.08, -3.846], [1.923, 2.72, -3.846], [1.923, 8.159, -3.846], [5.77, 2.72, -3.846], [5.77, 8.159, -3.846], [1.923, 1.36, -1.923], [1.923, 6.8, -1.923], [5.77, 1.36, -1.923], [5.77, 6.8, -1.923], [3.846, 5.44, -1.923], [3.846, 0.0, -1.923], [0.0, 5.44, -1.923], [0.0, 0.0, -1.923], [3.846, 4.08, 0.0], [3.846, 9.519, 0.0], [0.0, 4.08, 0.0], [0.0, 9.519, 0.0], [5.77, 8.159, 0.0], [5.77, 2.72, 0.0], [1.923, 8.159, 0.0], [1.923, 2.72, 0.0], [5.77, 6.8, 1.923], [5.77, 1.36, 1.923], [1.923, 6.8, 1.923], [1.923, 1.36, 1.923], [0.0, 0.0, 1.923], [0.0, 5.44, 1.923], [3.846, 0.0, 1.923], [3.846, 5.44, 1.923], [0.0, 9.519, 3.846], [0.0, 4.08, 3.846], [3.846, 9.519, 3.846], [3.846, 4.08, 3.846], [1.923, 2.72, 3.846], [1.923, 8.159, 3.846], [5.77, 2.72, 3.846], [5.77, 8.159, 3.846], [1.899, 1.361, 5.778], [1.942, 6.789, 5.763], [5.766, 1.386, 5.803], [5.764, 6.764, 5.719], [3.842, 5.399, 5.789], [3.837, 0.035, 5.773], [0.014, 5.416, 5.808], [-0.019, 0.01, 5.749], [5.722, 8.195, 7.552], [1.955, 8.204, 7.642], [3.802, 3.992, 7.707], [-0.002, 9.496, 7.631], [0.004, 4.063, 7.774], [1.896, 2.639, 7.762], [5.779, 2.695, 7.789], [3.864, 9.609, 7.729], [5.594, 6.705, 9.318], [1.876, 6.845, 9.54], [3.685, 5.338, 9.606], [7.598, 5.552, 9.614], [0.055, 10.798, 9.576], [1.978, 1.273, 9.729], [4.003, 0.042, 9.761], [5.955, 1.429, 9.806], [5.608, 7.98, 11.202], [7.62, 9.218, 11.33], [2.068, 8.213, 11.46], [1.501, 2.518, 11.585], [3.99, 9.517, 11.608], [3.175, 4.127, 11.66], [7.078, 4.865, 11.802], [6.785, 2.528, 11.834], [5.407, 6.194, 12.577], [4.518, 2.971, 13.006], [1.906, 6.645, 13.042], [7.004, 10.325, 13.129], [2.339, 2.734, 13.761], [7.425, 6.301, 13.782], [4.821, 9.988, 13.811], [3.627, 5.11, 13.878], [6.116, 1.426, 13.922], [0.926, 8.636, 13.96], [3.797, 1.07, 14.498], [1.254, 4.655, 14.53], [6.37, 8.367, 14.569], [0.655, 1.537, 14.615], [3.14, 8.792, 14.674], [5.792, 5.114, 14.836], [1.355, 10.406, 15.371], [3.912, 6.82, 15.401], [6.528, 3.105, 15.409], [3.327, 3.493, 15.718], [0.738, 7.103, 15.736], [5.861, 10.728, 15.76], [1.002, 3.194, 16.385], [3.539, 10.449, 16.388], [6.103, 6.814, 16.405], [7.5, 9.149, 16.656], [2.383, 5.534, 16.638], [4.947, 1.898, 16.652], [2.631, 1.61, 17.313], [5.186, 8.869, 17.339], [0.074, 5.238, 17.338], [1.978, 9.227, 17.551], [4.535, 5.598, 17.563], [7.12, 1.97, 17.556], [5.271, 3.604, 18.189], [0.142, -0.023, 18.19], [2.703, 7.237, 18.19], [4.618, 0.318, 18.423], [7.182, 7.57, 18.43], [2.06, 3.938, 18.419], [7.432, 3.663, 19.138], [2.301, 0.039, 19.132], [4.861, 7.293, 19.139], [6.254, 9.632, 19.388], [1.128, 6.006, 19.383], [3.696, 2.377, 19.382], [1.385, 2.097, 20.095], [3.941, 9.354, 20.094], [6.506, 5.727, 20.09], [0.721, 9.7, 20.331], [3.286, 6.07, 20.324], [5.858, 2.432, 20.327], [4.027, 4.078, 20.946], [6.578, 0.443, 20.969], [1.439, 7.709, 20.96], [3.372, 0.797, 21.19], [5.929, 8.057, 21.197], [0.812, 4.427, 21.172], [6.184, 4.132, 21.87], [1.058, 0.516, 21.871], [3.602, 7.776, 21.87], [5.01, 10.095, 22.132], [-0.127, 6.473, 22.121], [2.467, 2.866, 22.124]]}, "structure_relaxed_in_r2scan": {"lattice_angstrom": [[7.693, 0.0, 0.0], [0.0, 10.879, 0.0], [2.584, 2.867, 38.591]], "species": ["P", "P", "P", "P", "P", "P", "P", "P", "P", "P", "P", "P", "Cr", "Cr", "Cr", "Cr", "Cr", "Cr", "P", "P", "P", "P", "P", "Si", "P", "Si", "P", "Si", "Si", "Si", "Si", "Si", "Si", "Si", "Si", "Si", "Si", "Si", "Si", "Si", "Si", "Si", "Si", "Si", "Si", "Si", "Si", "Si", "Si", "Si", "Si", "Si", "Si", "Si", "Si", "Si", "Si", "Si", "Si", "Si", "Si", "Si", "Si", "Si", "Si", "Si", "Si", "Si", "Si", "Si", "Si", "Si", "Si", "Si", "Si", "Si", "Si", "Si", "Si", "Si", "Si", "Si", "Si", "Si", "Si", "Si", "Si", "Si", "Si", "Si", "Si", "Si", "Si", "Si", "Si", "Si", "Si", "Si", "Si", "Si", "Si", "Si", "Si", "Si", "Si", "Si", "Si", "Si", "Si", "Si", "Si", "Si", "Si", "Si", "Si", "Si", "Si", "Si", "Si", "Si", "Si", "Si", "P", "P", "Si", "Si", "Si", "P", "P", "P", "P", "Cr", "Cr", "Cr", "Cr", "Cr", "Cr", "P", "P", "P", "P", "P", "P", "P", "P", "P", "P", "P", "P", "Cr", "Cr", "Cr", "Cr", "Cr", "Cr", "P", "P", "P", "P", "P", "P", "P", "P", "P", "P", "P", "P", "Cr", "Cr", "Cr", "Cr", "Cr", "Cr", "P", "P", "P", "P", "P", "P", "P", "P", "P", "P", "P", "P", "Cr", "Cr", "Cr", "Cr", "Cr", "Cr"], "cartesian_positions_angstrom": [[2.671, 3.243, -15.856], [0.145, 6.939, -15.888], [5.31, 10.56, -15.891], [2.113, 10.824, -15.511], [7.183, 3.673, -15.507], [4.652, 7.254, -15.487], [0.284, 1.682, -14.926], [2.88, 8.826, -14.765], [5.387, 5.222, -14.756], [4.79, 2.091, -14.743], [7.371, 9.327, -14.616], [2.188, 5.724, -14.581], [5.117, 9.038, -14.127], [2.477, 1.633, -13.979], [7.598, 5.304, -13.975], [3.676, 4.013, -13.964], [1.152, 7.634, -13.926], [6.313, 0.496, -13.872], [6.663, 7.377, -13.252], [4.134, 0.046, -13.15], [1.521, 3.83, -13.168], [0.598, 0.585, -12.642], [3.806, 2.674, -12.088], [5.986, 1.967, -11.953], [6.663, 4.396, -11.878], [4.416, 4.87, -11.904], [1.907, 8.191, -11.675], [1.583, 2.283, -11.51], [3.844, 9.488, -11.471], [5.992, 8.418, -11.411], [0.29, 9.696, -11.22], [7.543, 5.392, -9.865], [1.824, 6.799, -9.808], [3.838, 5.59, -9.738], [5.893, 1.272, -9.666], [5.774, 6.926, -9.577], [3.925, 10.841, -9.54], [1.992, 1.321, -9.416], [0.106, 10.875, -9.271], [1.901, 8.076, -7.747], [7.688, 4.116, -7.826], [3.896, 4.166, -7.799], [5.779, 2.734, -7.803], [3.824, 9.474, -7.651], [5.77, 8.162, -7.603], [1.971, 2.83, -7.672], [0.021, 9.443, -7.5], [5.776, 6.77, -5.736], [5.76, 1.391, -5.821], [1.939, 6.767, -5.787], [1.934, 1.408, -5.776], [0.009, 0.045, -5.713], [0.005, 5.416, -5.816], [3.834, 0.01, -5.767], [3.866, 5.419, -5.79], [0.0, 9.519, -3.846], [0.0, 4.08, -3.846], [3.846, 9.519, -3.846], [3.846, 4.08, -3.846], [1.923, 2.72, -3.846], [1.923, 8.159, -3.846], [5.77, 2.72, -3.846], [5.77, 8.159, -3.846], [1.923, 1.36, -1.923], [1.923, 6.8, -1.923], [5.77, 1.36, -1.923], [5.77, 6.8, -1.923], [3.846, 5.44, -1.923], [3.846, 0.0, -1.923], [0.0, 5.44, -1.923], [0.0, 0.0, -1.923], [3.846, 4.08, 0.0], [3.846, 9.519, 0.0], [0.0, 4.08, 0.0], [0.0, 9.519, 0.0], [5.77, 8.159, 0.0], [5.77, 2.72, 0.0], [1.923, 8.159, 0.0], [1.923, 2.72, 0.0], [5.77, 6.8, 1.923], [5.77, 1.36, 1.923], [1.923, 6.8, 1.923], [1.923, 1.36, 1.923], [0.0, 0.0, 1.923], [0.0, 5.44, 1.923], [3.846, 0.0, 1.923], [3.846, 5.44, 1.923], [0.0, 9.519, 3.846], [0.0, 4.08, 3.846], [3.846, 9.519, 3.846], [3.846, 4.08, 3.846], [1.923, 2.72, 3.846], [1.923, 8.159, 3.846], [5.77, 2.72, 3.846], [5.77, 8.159, 3.846], [1.905, 1.359, 5.778], [1.948, 6.787, 5.762], [5.769, 1.386, 5.806], [5.768, 6.766, 5.723], [3.85, 5.397, 5.794], [3.843, 0.03, 5.777], [0.018, 5.416, 5.814], [-0.015, 0.008, 5.747], [5.724, 8.184, 7.564], [1.963, 8.201, 7.64], [3.808, 4.002, 7.722], [-0.001, 9.484, 7.62], [0.012, 4.063, 7.783], [1.906, 2.641, 7.756], [5.785, 2.698, 7.792], [3.87, 9.605, 7.736], [5.608, 6.706, 9.346], [1.881, 6.846, 9.536], [3.692, 5.336, 9.639], [7.609, 5.542, 9.636], [0.053, 10.8, 9.543], [1.988, 1.259, 9.705], [4.014, 0.036, 9.767], [5.96, 1.437, 9.81], [5.635, 8.001, 11.221], [7.611, 9.296, 11.346], [2.062, 8.228, 11.445], [1.521, 2.394, 11.626], [4.001, 9.508, 11.616], [3.144, 4.103, 11.684], [7.079, 4.861, 11.831], [6.827, 2.499, 11.852], [5.379, 6.156, 12.549], [4.516, 3.08, 13.034], [1.874, 6.706, 13.051], [6.985, 10.359, 13.166], [2.31, 2.805, 13.81], [7.403, 6.337, 13.796], [4.802, 10.086, 13.85], [3.565, 5.141, 13.904], [6.066, 1.489, 13.953], [0.884, 8.659, 14.02], [3.787, 1.164, 14.521], [1.258, 4.72, 14.59], [6.325, 8.386, 14.53], [0.598, 1.604, 14.654], [3.102, 8.861, 14.692], [5.735, 5.159, 14.849], [1.336, 10.442, 15.383], [3.892, 6.865, 15.415], [6.516, 3.153, 15.43], [3.311, 3.547, 15.766], [0.696, 7.143, 15.787], [5.845, 10.757, 15.805], [0.977, 3.22, 16.414], [3.524, 10.482, 16.41], [6.081, 6.847, 16.42], [7.48, 9.194, 16.663], [2.362, 5.567, 16.651], [4.926, 1.93, 16.653], [2.603, 1.611, 17.332], [5.161, 8.867, 17.346], [0.04, 5.238, 17.356], [1.949, 9.245, 17.549], [4.508, 5.613, 17.556], [7.086, 1.986, 17.555], [5.282, 3.63, 18.195], [0.153, 0.001, 18.194], [2.715, 7.266, 18.195], [4.615, 0.348, 18.432], [7.18, 7.602, 18.436], [2.065, 3.98, 18.425], [7.431, 3.672, 19.13], [2.303, 0.05, 19.127], [4.863, 7.298, 19.13], [6.269, 9.636, 19.37], [1.149, 6.016, 19.365], [3.71, 2.391, 19.368], [1.396, 2.086, 20.068], [3.956, 9.34, 20.07], [6.515, 5.712, 20.074], [0.726, 9.686, 20.304], [3.292, 6.062, 20.302], [5.862, 2.42, 20.299], [4.069, 4.08, 20.938], [6.623, 0.443, 20.946], [1.496, 7.705, 20.947], [3.411, 0.821, 21.159], [5.965, 8.075, 21.17], [0.856, 4.447, 21.14], [6.219, 4.116, 21.834], [1.09, 0.498, 21.829], [3.642, 7.761, 21.848], [5.045, 10.085, 22.089], [-0.076, 6.463, 22.071], [2.508, 2.85, 22.09]]}}, {"contact_face": "(11-1)", "contact_strains_percent": [2.5, -1.2], "area_angstrom2": 83.7, "formula": "Cr30P60Si103", "electron_barrier_eV": 0.44, "hole_barrier_eV": 0.67, "interface_energy_J_per_m2": 1.28, "k_mesh": [4, 4, 1], "largest_force_eV_per_angstrom": 0.11, "relaxation_settled": true, "thickest_mixed_layer_angstrom": 0.0, "contact_atoms": 90, "contact_atoms_over_3.6_angstrom_from_the_semiconductors": 60, "structure_from_the_learned_potential": {"lattice_angstrom": [[7.693, 0.0, 0.0], [0.0, 10.879, 0.0], [3.717, -3.879, 38.768]], "species": ["P", "P", "P", "P", "P", "P", "P", "P", "P", "P", "P", "P", "Cr", "Cr", "Cr", "Cr", "Cr", "Cr", "P", "P", "P", "P", "P", "P", "Si", "Si", "Si", "Si", "Si", "Si", "Si", "Si", "Si", "Si", "Si", "Si", "Si", "Si", "Si", "Si", "Si", "Si", "Si", "Si", "Si", "Si", "Si", "Si", "Si", "Si", "Si", "Si", "Si", "Si", "Si", "Si", "Si", "Si", "Si", "Si", "Si", "Si", "Si", "Si", "Si", "Si", "Si", "Si", "Si", "Si", "Si", "Si", "Si", "Si", "Si", "Si", "Si", "Si", "Si", "Si", "Si", "Si", "Si", "Si", "Si", "Si", "Si", "Si", "Si", "Si", "Si", "Si", "Si", "Si", "Si", "Si", "Si", "Si", "Si", "Si", "Si", "Si", "Si", "Si", "Si", "Si", "Si", "Si", "Si", "Si", "Si", "Si", "Si", "Si", "Si", "Si", "Si", "Si", "Si", "Si", "Si", "Si", "Si", "Si", "Si", "Si", "Si", "P", "P", "P", "P", "P", "P", "Cr", "Cr", "Cr", "Cr", "Cr", "Cr", "P", "P", "P", "P", "P", "P", "P", "P", "P", "P", "P", "P", "Cr", "Cr", "Cr", "Cr", "Cr", "Cr", "P", "P", "P", "P", "P", "P", "P", "P", "P", "P", "P", "P", "Cr", "Cr", "Cr", "Cr", "Cr", "Cr", "P", "P", "P", "P", "P", "P", "P", "P", "P", "P", "P", "P", "Cr", "Cr", "Cr", "Cr", "Cr", "Cr"], "cartesian_positions_angstrom": [[3.856, 9.417, -15.92], [1.271, 5.783, -15.832], [6.425, 2.183, -15.777], [3.122, 1.702, -15.617], [0.524, 8.94, -15.643], [5.65, 5.308, -15.598], [1.496, 0.343, -15.093], [6.571, 7.627, -14.978], [4.014, 3.971, -14.94], [3.274, 7.093, -14.705], [0.717, 3.449, -14.668], [5.917, 10.689, -14.671], [2.247, 9.201, -14.202], [4.785, 1.918, -14.054], [7.338, 5.603, -14.04], [4.847, 8.674, -13.944], [7.561, 1.321, -13.87], [2.324, 5.013, -13.839], [3.839, 10.695, -13.269], [1.387, 7.061, -13.169], [0.72, 10.398, -12.98], [5.593, 6.762, -12.891], [5.964, 3.976, -12.744], [3.158, 3.031, -12.705], [4.053, 5.06, -12.032], [6.177, 1.86, -12.025], [1.164, 2.29, -11.928], [0.476, 4.584, -11.892], [3.821, 9.429, -11.455], [5.843, 8.274, -11.324], [1.931, 8.049, -11.234], [0.119, 9.432, -11.108], [1.792, 1.365, -9.757], [5.742, 1.311, -9.735], [0.071, 5.492, -9.699], [3.762, 0.035, -9.634], [3.943, 5.47, -9.676], [5.831, 6.834, -9.485], [2.015, 6.729, -9.378], [7.645, 0.006, -9.364], [1.921, 2.723, -7.812], [5.782, 2.712, -7.805], [0.005, 4.08, -7.799], [3.844, 9.571, -7.672], [3.868, 4.048, -7.793], [5.763, 8.189, -7.589], [1.951, 8.187, -7.57], [0.003, 9.496, -7.523], [5.758, 6.766, -5.738], [5.777, 1.393, -5.81], [1.934, 6.76, -5.728], [1.935, 1.406, -5.813], [0.012, 0.052, -5.705], [-0.004, 5.412, -5.809], [3.852, 0.039, -5.755], [3.848, 5.393, -5.809], [0.0, 9.519, -3.846], [0.0, 4.08, -3.846], [3.846, 9.519, -3.846], [3.846, 4.08, -3.846], [1.923, 2.72, -3.846], [1.923, 8.159, -3.846], [5.77, 2.72, -3.846], [5.77, 8.159, -3.846], [1.923, 1.36, -1.923], [1.923, 6.8, -1.923], [5.77, 1.36, -1.923], [5.77, 6.8, -1.923], [3.846, 5.44, -1.923], [3.846, 0.0, -1.923], [0.0, 5.44, -1.923], [0.0, 0.0, -1.923], [3.846, 4.08, 0.0], [3.846, 9.519, 0.0], [0.0, 4.08, 0.0], [0.0, 9.519, 0.0], [5.77, 8.159, 0.0], [5.77, 2.72, 0.0], [1.923, 8.159, 0.0], [1.923, 2.72, 0.0], [5.77, 6.8, 1.923], [5.77, 1.36, 1.923], [1.923, 6.8, 1.923], [1.923, 1.36, 1.923], [0.0, 0.0, 1.923], [0.0, 5.44, 1.923], [3.846, 0.0, 1.923], [3.846, 5.44, 1.923], [0.0, 9.519, 3.846], [0.0, 4.08, 3.846], [3.846, 9.519, 3.846], [3.846, 4.08, 3.846], [1.923, 2.72, 3.846], [1.923, 8.159, 3.846], [5.77, 2.72, 3.846], [5.77, 8.159, 3.846], [1.926, 1.336, 5.767], [1.917, 6.843, 5.81], [5.763, 1.302, 5.702], [5.766, 6.83, 5.806], [3.834, 5.465, 5.739], [3.835, -0.036, 5.803], [0.003, 5.469, 5.735], [0.004, -0.023, 5.816], [0.002, 4.021, 7.567], [3.85, 4.039, 7.597], [5.773, 2.69, 7.552], [1.892, 8.223, 7.766], [5.768, 8.203, 7.762], [3.833, 9.546, 7.803], [1.919, 2.658, 7.712], [7.674, 9.571, 7.836], [3.887, 5.58, 9.345], [-0.02, 5.421, 9.411], [5.773, 1.315, 9.428], [1.9, 6.733, 9.582], [5.829, 6.862, 9.691], [1.891, 1.315, 9.703], [3.878, 10.878, 9.776], [7.626, 10.848, 9.877], [5.645, 2.865, 11.09], [3.821, 4.228, 11.168], [7.577, 4.101, 11.329], [1.898, 2.913, 11.445], [5.786, 7.927, 11.872], [1.843, 7.036, 11.927], [4.376, 9.839, 11.911], [7.122, 9.898, 12.055], [2.311, 9.128, 12.609], [0.021, 5.78, 12.781], [4.952, 1.85, 12.899], [4.266, 5.198, 13.115], [1.781, 1.583, 13.21], [5.789, 0.013, 13.749], [0.764, 3.659, 13.81], [3.292, 7.224, 13.801], [0.833, 10.411, 13.964], [5.868, 6.622, 14.006], [3.38, 3.05, 14.085], [7.403, 1.597, 14.555], [4.968, 8.774, 14.545], [2.323, 5.191, 14.616], [1.559, 8.31, 14.826], [6.721, 4.635, 14.871], [4.142, 1.015, 14.982], [7.622, 6.966, 15.474], [2.502, 10.561, 15.514], [5.092, 3.31, 15.552], [6.905, 10.073, 15.679], [1.758, 2.857, 15.801], [4.309, 6.455, 15.787], [5.861, 1.293, 16.49], [0.728, 4.942, 16.482], [3.288, 8.553, 16.445], [0.834, 0.777, 16.718], [3.4, 4.393, 16.73], [5.96, 8.017, 16.693], [4.938, 10.102, 17.402], [7.498, 2.859, 17.426], [2.356, 6.494, 17.406], [1.612, 9.63, 17.637], [4.184, 2.375, 17.681], [6.745, 6.009, 17.64], [5.114, 4.659, 18.266], [-0.02, 8.286, 18.25], [2.54, 1.027, 18.271], [1.798, 4.176, 18.501], [4.357, 7.809, 18.487], [6.933, 0.536, 18.498], [5.89, 2.638, 19.222], [0.759, 6.273, 19.204], [3.32, 9.9, 19.214], [0.871, 2.109, 19.471], [3.434, 5.74, 19.449], [6.002, 9.363, 19.459], [4.967, 0.573, 20.188], [7.527, 4.202, 20.171], [2.4, 7.846, 20.172], [1.65, 0.096, 20.424], [4.212, 3.717, 20.408], [6.784, 7.354, 20.399], [5.144, 6.0, 20.988], [0.02, 9.63, 21.032], [2.583, 2.374, 21.034], [1.839, 5.523, 21.242], [4.388, 9.155, 21.262], [6.961, 1.891, 21.274], [5.921, 3.98, 21.949], [0.806, 7.614, 21.949], [3.355, 0.364, 21.991], [0.908, 3.449, 22.189], [3.473, 7.078, 22.171], [6.027, 10.706, 22.237]]}, "structure_relaxed_in_r2scan": {"lattice_angstrom": [[7.693, 0.0, 0.0], [0.0, 10.879, 0.0], [3.699, -3.965, 38.704]], "species": ["P", "P", "P", "P", "P", "P", "P", "P", "P", "P", "P", "P", "Cr", "Cr", "Cr", "Cr", "Cr", "Cr", "P", "P", "P", "P", "P", "P", "Si", "Si", "Si", "Si", "Si", "Si", "Si", "Si", "Si", "Si", "Si", "Si", "Si", "Si", "Si", "Si", "Si", "Si", "Si", "Si", "Si", "Si", "Si", "Si", "Si", "Si", "Si", "Si", "Si", "Si", "Si", "Si", "Si", "Si", "Si", "Si", "Si", "Si", "Si", "Si", "Si", "Si", "Si", "Si", "Si", "Si", "Si", "Si", "Si", "Si", "Si", "Si", "Si", "Si", "Si", "Si", "Si", "Si", "Si", "Si", "Si", "Si", "Si", "Si", "Si", "Si", "Si", "Si", "Si", "Si", "Si", "Si", "Si", "Si", "Si", "Si", "Si", "Si", "Si", "Si", "Si", "Si", "Si", "Si", "Si", "Si", "Si", "Si", "Si", "Si", "Si", "Si", "Si", "Si", "Si", "Si", "Si", "Si", "Si", "Si", "Si", "Si", "Si", "P", "P", "P", "P", "P", "P", "Cr", "Cr", "Cr", "Cr", "Cr", "Cr", "P", "P", "P", "P", "P", "P", "P", "P", "P", "P", "P", "P", "Cr", "Cr", "Cr", "Cr", "Cr", "Cr", "P", "P", "P", "P", "P", "P", "P", "P", "P", "P", "P", "P", "Cr", "Cr", "Cr", "Cr", "Cr", "Cr", "P", "P", "P", "P", "P", "P", "P", "P", "P", "P", "P", "P", "Cr", "Cr", "Cr", "Cr", "Cr", "Cr"], "cartesian_positions_angstrom": [[3.83, 9.433, -15.942], [1.267, 5.807, -15.836], [6.403, 2.199, -15.813], [3.12, 1.73, -15.607], [0.514, 8.979, -15.638], [5.651, 5.333, -15.605], [1.495, 0.36, -15.08], [6.591, 7.625, -14.963], [4.032, 3.962, -14.934], [3.271, 7.12, -14.674], [0.75, 3.467, -14.668], [5.918, 10.7, -14.706], [2.247, 9.226, -14.189], [4.812, 1.914, -14.082], [7.349, 5.586, -14.049], [4.84, 8.674, -13.989], [7.546, 1.379, -13.892], [2.325, 5.002, -13.848], [3.863, 10.701, -13.289], [1.375, 7.058, -13.188], [0.744, 10.478, -12.962], [5.621, 6.753, -12.934], [5.979, 3.902, -12.845], [3.156, 3.008, -12.737], [4.035, 5.013, -12.064], [6.15, 1.846, -12.018], [1.173, 2.252, -11.931], [0.544, 4.575, -11.938], [3.791, 9.442, -11.473], [5.817, 8.25, -11.337], [1.9, 8.048, -11.246], [0.074, 9.441, -11.12], [1.789, 1.357, -9.744], [5.732, 1.312, -9.716], [0.076, 5.466, -9.732], [3.759, 0.02, -9.622], [3.932, 5.441, -9.706], [5.819, 6.81, -9.503], [2.01, 6.72, -9.391], [7.636, -0.0, -9.358], [1.918, 2.718, -7.804], [5.777, 2.713, -7.793], [0.001, 4.08, -7.804], [3.842, 9.558, -7.668], [3.861, 4.05, -7.794], [5.756, 8.164, -7.605], [1.949, 8.175, -7.583], [-0.006, 9.475, -7.532], [5.753, 6.763, -5.739], [5.775, 1.386, -5.807], [1.929, 6.763, -5.731], [1.931, 1.397, -5.812], [0.008, 0.038, -5.714], [-0.006, 5.41, -5.817], [3.851, 0.03, -5.757], [3.843, 5.392, -5.813], [0.0, 9.519, -3.846], [0.0, 4.08, -3.846], [3.846, 9.519, -3.846], [3.846, 4.08, -3.846], [1.923, 2.72, -3.846], [1.923, 8.159, -3.846], [5.77, 2.72, -3.846], [5.77, 8.159, -3.846], [1.923, 1.36, -1.923], [1.923, 6.8, -1.923], [5.77, 1.36, -1.923], [5.77, 6.8, -1.923], [3.846, 5.44, -1.923], [3.846, 0.0, -1.923], [0.0, 5.44, -1.923], [0.0, 0.0, -1.923], [3.846, 4.08, 0.0], [3.846, 9.519, 0.0], [0.0, 4.08, 0.0], [0.0, 9.519, 0.0], [5.77, 8.159, 0.0], [5.77, 2.72, 0.0], [1.923, 8.159, 0.0], [1.923, 2.72, 0.0], [5.77, 6.8, 1.923], [5.77, 1.36, 1.923], [1.923, 6.8, 1.923], [1.923, 1.36, 1.923], [0.0, 0.0, 1.923], [0.0, 5.44, 1.923], [3.846, 0.0, 1.923], [3.846, 5.44, 1.923], [0.0, 9.519, 3.846], [0.0, 4.08, 3.846], [3.846, 9.519, 3.846], [3.846, 4.08, 3.846], [1.923, 2.72, 3.846], [1.923, 8.159, 3.846], [5.77, 2.72, 3.846], [5.77, 8.159, 3.846], [1.93, 1.344, 5.772], [1.922, 6.844, 5.813], [5.768, 1.316, 5.71], [5.769, 6.832, 5.81], [3.838, 5.463, 5.745], [3.841, -0.029, 5.804], [0.008, 5.47, 5.74], [0.009, -0.014, 5.816], [0.013, 4.04, 7.587], [3.853, 4.052, 7.61], [5.782, 2.71, 7.561], [1.9, 8.229, 7.766], [5.777, 8.202, 7.764], [3.84, 9.554, 7.802], [1.926, 2.669, 7.714], [7.679, 9.576, 7.831], [3.891, 5.58, 9.37], [0.005, 5.438, 9.435], [5.771, 1.327, 9.426], [1.917, 6.768, 9.605], [5.834, 6.874, 9.704], [1.889, 1.344, 9.712], [3.874, 10.892, 9.776], [7.629, 10.854, 9.878], [5.686, 2.868, 11.107], [3.84, 4.232, 11.206], [7.576, 4.138, 11.362], [1.907, 2.926, 11.491], [5.815, 7.961, 11.888], [1.803, 7.071, 11.949], [4.371, 9.878, 11.93], [7.144, 9.938, 12.074], [2.298, 9.136, 12.661], [0.007, 5.791, 12.833], [4.964, 1.812, 12.907], [4.275, 5.261, 13.127], [1.766, 1.588, 13.253], [5.821, -0.022, 13.8], [0.788, 3.675, 13.865], [3.302, 7.263, 13.823], [0.803, 10.456, 13.978], [5.871, 6.672, 14.026], [3.393, 3.038, 14.069], [7.4, 1.634, 14.613], [4.929, 8.79, 14.565], [2.342, 5.18, 14.598], [1.56, 8.358, 14.854], [6.708, 4.669, 14.852], [4.144, 1.024, 14.979], [7.629, 6.974, 15.482], [2.498, 10.566, 15.513], [5.107, 3.31, 15.548], [6.934, 10.106, 15.743], [1.782, 2.872, 15.82], [4.307, 6.475, 15.818], [5.864, 1.303, 16.491], [0.721, 4.958, 16.487], [3.286, 8.569, 16.462], [0.841, 0.784, 16.722], [3.406, 4.402, 16.734], [5.96, 8.028, 16.707], [4.91, 10.099, 17.397], [7.48, 2.873, 17.423], [2.326, 6.493, 17.398], [1.596, 9.64, 17.625], [4.173, 2.391, 17.651], [6.73, 6.014, 17.617], [5.126, 4.636, 18.255], [-0.012, 8.258, 18.248], [2.559, 1.007, 18.258], [1.806, 4.159, 18.48], [4.37, 7.791, 18.481], [6.946, 0.531, 18.488], [5.883, 2.62, 19.194], [0.746, 6.251, 19.184], [3.316, 9.875, 19.188], [0.876, 2.076, 19.44], [3.433, 5.709, 19.424], [6.001, 9.336, 19.437], [4.945, 0.539, 20.137], [7.507, 4.167, 20.13], [2.371, 7.801, 20.132], [1.632, 0.068, 20.374], [4.192, 3.693, 20.362], [6.76, 7.323, 20.36], [5.147, 5.936, 20.961], [0.023, 9.568, 20.997], [2.589, 2.312, 20.996], [1.844, 5.459, 21.19], [4.406, 9.1, 21.213], [6.982, 1.84, 21.229], [5.907, 3.924, 21.89], [0.79, 7.548, 21.897], [3.347, 0.293, 21.928], [0.905, 3.376, 22.13], [3.462, 7.025, 22.12], [6.017, 10.646, 22.161]]}}, {"contact_face": "(110)", "contact_strains_percent": [4.9, -2.0], "area_angstrom2": 83.7, "formula": "Cr30P60Si111", "electron_barrier_eV": 0.63, "hole_barrier_eV": 0.49, "interface_energy_J_per_m2": 1.16, "k_mesh": [4, 2, 1], "largest_force_eV_per_angstrom": 0.102, "relaxation_settled": true, "thickest_mixed_layer_angstrom": 0.0, "contact_atoms": 90, "contact_atoms_over_3.6_angstrom_from_the_semiconductors": 62, "structure_from_the_learned_potential": {"lattice_angstrom": [[-3.846, 5.44, 0.0], [-11.539, -5.44, 0.0], [-3.996, -4.152, 41.154]], "species": ["P", "P", "P", "P", "P", "P", "Cr", "Cr", "Cr", "P", "P", "P", "Cr", "Cr", "Cr", "P", "P", "P", "P", "P", "P", "Si", "Si", "Si", "Si", "Si", "Si", "Si", "Si", "Si", "Si", "Si", "Si", "Si", "Si", "Si", "Si", "Si", "Si", "Si", "Si", "Si", "Si", "Si", "Si", "Si", "Si", "Si", "Si", "Si", "Si", "Si", "Si", "Si", "Si", "Si", "Si", "Si", "Si", "Si", "Si", "Si", "Si", "Si", "Si", "Si", "Si", "Si", "Si", "Si", "Si", "Si", "Si", "Si", "Si", "Si", "Si", "Si", "Si", "Si", "Si", "Si", "Si", "Si", "Si", "Si", "Si", "Si", "Si", "Si", "Si", "Si", "Si", "Si", "Si", "Si", "Si", "Si", "Si", "Si", "Si", "Si", "Si", "Si", "Si", "Si", "Si", "Si", "Si", "Si", "Si", "Si", "Si", "Si", "Si", "Si", "Si", "Si", "Si", "Si", "Si", "Si", "Si", "Si", "Si", "Si", "Si", "Si", "Si", "Si", "Si", "Si", "P", "P", "P", "P", "P", "Cr", "P", "Cr", "Cr", "P", "P", "P", "Cr", "Cr", "Cr", "P", "P", "P", "P", "P", "P", "Cr", "Cr", "Cr", "P", "P", "P", "P", "P", "P", "Cr", "Cr", "Cr", "P", "P", "P", "P", "P", "P", "Cr", "Cr", "Cr", "P", "P", "P", "P", "P", "P", "Cr", "Cr", "Cr", "P", "P", "P", "P", "P", "P", "Cr", "Cr", "Cr", "P", "P", "P", "P", "P", "P", "Cr", "Cr", "Cr"], "cartesian_positions_angstrom": [[-10.356, 2.366, -17.948], [-14.187, 0.488, -17.865], [-6.516, 4.03, -17.843], [-1.284, 0.666, -17.199], [-5.15, -1.036, -17.174], [-9.052, -2.805, -17.15], [-7.39, -1.195, -16.798], [-3.538, 0.502, -16.638], [-11.375, -3.132, -16.59], [-7.498, 1.148, -16.38], [-10.845, 0.735, -16.298], [-3.143, 4.183, -16.084], [-13.071, 0.537, -15.885], [-5.404, 4.212, -15.85], [-9.359, 2.499, -15.786], [-5.418, 1.887, -15.68], [-2.209, 2.237, -15.65], [-11.405, -1.12, -15.457], [-3.764, -1.371, -15.096], [-7.435, -1.869, -14.667], [-10.816, -4.04, -14.567], [-0.662, -0.211, -13.785], [-8.827, -3.487, -13.709], [-9.438, 1.365, -13.602], [-11.359, -0.031, -13.496], [-5.828, 1.282, -13.492], [-2.242, 1.452, -13.478], [-3.991, -0.052, -13.31], [-7.634, -0.128, -13.236], [-3.93, 4.186, -11.69], [-1.991, 2.833, -11.614], [-5.77, 2.711, -11.592], [-11.513, -1.388, -11.59], [-9.502, -2.68, -11.552], [-9.57, 2.621, -11.538], [-3.855, -1.414, -11.436], [-7.583, -1.379, -11.308], [-0.036, 0.058, -9.714], [-9.595, -4.104, -9.678], [-1.955, 1.431, -9.679], [-11.517, -0.033, -9.644], [-5.738, 1.386, -9.617], [-9.589, 1.317, -9.592], [-3.836, 0.011, -9.579], [-7.638, 0.02, -9.476], [-3.849, 4.135, -7.75], [-9.606, -2.74, -7.724], [-1.938, 2.748, -7.72], [-9.601, 2.705, -7.682], [-5.748, 2.751, -7.701], [-11.53, -1.374, -7.708], [-3.838, -1.354, -7.667], [-7.675, -1.384, -7.622], [-1.926, 1.378, -5.787], [-9.612, -4.082, -5.781], [-9.61, 1.351, -5.761], [-5.759, 1.373, -5.778], [-11.536, -0.009, -5.779], [-7.683, 0.006, -5.741], [-3.842, 0.01, -5.757], [-0.002, 0.011, -5.786], [-11.539, -1.36, -3.846], [-7.693, -1.36, -3.846], [-3.846, -1.36, -3.846], [-3.846, 4.08, -3.846], [-5.77, -2.72, -3.846], [-5.77, 2.72, -3.846], [-1.923, 2.72, -3.846], [-9.616, -2.72, -3.846], [-9.616, 1.36, -1.923], [-5.77, 1.36, -1.923], [-1.923, 1.36, -1.923], [-9.616, -4.08, -1.923], [-3.846, 0.0, -1.923], [-3.846, 5.44, -1.923], [-11.539, 0.0, -1.923], [-7.693, 0.0, -1.923], [-3.846, -1.36, 0.0], [-3.846, 4.08, 0.0], [-11.539, -1.36, 0.0], [-7.693, -1.36, 0.0], [-1.923, 2.72, 0.0], [-9.616, -2.72, 0.0], [-5.77, -2.72, 0.0], [-5.77, 2.72, 0.0], [-1.923, 1.36, 1.923], [-9.616, -4.08, 1.923], [-9.616, 1.36, 1.923], [-5.77, 1.36, 1.923], [-11.539, 0.0, 1.923], [-7.693, 0.0, 1.923], [-3.846, 0.0, 1.923], [0.0, 0.0, 1.923], [-11.539, -1.36, 3.846], [-7.693, -1.36, 3.846], [-3.846, -1.36, 3.846], [-3.846, 4.08, 3.846], [-9.616, 2.72, 3.846], [-5.77, 2.72, 3.846], [-1.923, 2.72, 3.846], [-9.616, -2.72, 3.846], [-9.625, 1.382, 5.78], [-5.77, 1.348, 5.738], [-1.921, 1.382, 5.841], [-9.623, -4.115, 5.746], [-3.835, 0.007, 5.783], [-3.858, 5.425, 5.788], [-11.536, -0.015, 5.778], [-7.714, 0.018, 5.727], [-7.753, -1.382, 7.592], [-5.77, 2.719, 7.633], [-11.53, -1.397, 7.695], [-5.783, -2.657, 7.694], [-3.858, 4.074, 7.73], [-9.636, -2.788, 7.671], [-3.812, -1.321, 7.738], [-1.923, 2.712, 7.851], [-7.798, 0.053, 9.411], [-5.791, 1.229, 9.425], [-9.695, 1.419, 9.608], [-9.615, -4.209, 9.568], [-11.519, -0.06, 9.615], [-3.884, 5.41, 9.682], [-3.784, 0.06, 9.698], [-1.858, 1.454, 9.927], [-7.835, -1.292, 11.281], [-9.61, -2.796, 11.4], [-5.951, 2.498, 11.312], [-5.949, -2.583, 11.496], [-11.323, -1.274, 11.624], [-4.121, 4.009, 11.558], [-3.885, -1.456, 11.502], [-12.984, -2.803, 12.036], [-8.375, 0.076, 12.953], [-4.596, 1.754, 13.094], [-10.669, 2.172, 13.518], [-9.988, -3.66, 13.478], [-2.96, 3.392, 13.558], [-6.778, 4.135, 13.545], [-6.775, 1.753, 13.69], [-10.612, -0.128, 13.657], [-12.882, -0.172, 13.788], [-4.679, 5.009, 13.55], [-8.72, 2.87, 14.374], [-4.724, -0.144, 14.521], [-12.349, -3.67, 14.314], [-8.629, -1.845, 14.42], [-6.991, -0.263, 14.949], [-3.13, 1.522, 15.022], [-10.888, -2.012, 14.969], [-13.383, -1.782, 15.606], [-5.666, 1.878, 15.685], [-9.506, 0.061, 15.666], [-4.041, 3.482, 16.341], [-7.973, 1.749, 16.346], [-11.82, -0.118, 16.253], [-11.717, -4.939, 16.118], [-4.032, -1.28, 16.351], [-7.949, -3.152, 16.127], [-6.038, -2.528, 17.108], [-9.817, -4.332, 17.045], [-2.041, -0.705, 17.067], [-5.866, -0.087, 17.196], [-9.729, -1.886, 17.122], [-1.996, 1.706, 17.141], [-4.29, 1.599, 17.826], [-8.161, -0.197, 17.804], [-11.998, -2.024, 17.77], [-6.834, 1.928, 18.402], [-10.692, 0.11, 18.368], [-2.977, 3.736, 18.364], [-5.281, 3.625, 19.045], [-9.141, 1.804, 19.047], [-12.979, 0.002, 19.01], [-1.343, 0.597, 19.045], [-5.209, -1.223, 19.085], [-9.033, -3.022, 19.019], [-7.137, -2.434, 19.939], [-10.971, -4.215, 19.88], [-3.286, -0.616, 19.918], [-7.039, -0.017, 19.949], [-10.878, -1.819, 19.904], [-3.197, 1.803, 19.915], [-5.492, 1.694, 20.574], [-9.332, -0.133, 20.586], [-13.173, -1.934, 20.551], [-8.013, 1.996, 21.169], [-11.857, 0.187, 21.151], [-4.184, 3.838, 21.122], [-6.458, 3.701, 21.823], [-10.282, 1.851, 21.82], [-14.142, 0.1, 21.741], [-2.57, 0.676, 21.877], [-6.33, -1.123, 21.916], [-10.156, -2.909, 21.868], [-8.218, -2.323, 22.83], [-12.156, -4.131, 22.663], [-4.438, -0.483, 22.864], [-8.186, 0.067, 22.696], [-12.077, -1.757, 22.649], [-4.372, 1.962, 22.663]]}, "structure_relaxed_in_r2scan": {"lattice_angstrom": [[-3.846, 5.44, 0.0], [-11.539, -5.44, 0.0], [-3.948, -4.136, 41.149]], "species": ["P", "P", "P", "P", "P", "P", "Cr", "Cr", "Cr", "P", "P", "P", "Cr", "Cr", "Cr", "P", "P", "P", "P", "P", "P", "Si", "Si", "Si", "Si", "Si", "Si", "Si", "Si", "Si", "Si", "Si", "Si", "Si", "Si", "Si", "Si", "Si", "Si", "Si", "Si", "Si", "Si", "Si", "Si", "Si", "Si", "Si", "Si", "Si", "Si", "Si", "Si", "Si", "Si", "Si", "Si", "Si", "Si", "Si", "Si", "Si", "Si", "Si", "Si", "Si", "Si", "Si", "Si", "Si", "Si", "Si", "Si", "Si", "Si", "Si", "Si", "Si", "Si", "Si", "Si", "Si", "Si", "Si", "Si", "Si", "Si", "Si", "Si", "Si", "Si", "Si", "Si", "Si", "Si", "Si", "Si", "Si", "Si", "Si", "Si", "Si", "Si", "Si", "Si", "Si", "Si", "Si", "Si", "Si", "Si", "Si", "Si", "Si", "Si", "Si", "Si", "Si", "Si", "Si", "Si", "Si", "Si", "Si", "Si", "Si", "Si", "Si", "Si", "Si", "Si", "Si", "P", "P", "P", "P", "P", "Cr", "P", "Cr", "Cr", "P", "P", "P", "Cr", "Cr", "Cr", "P", "P", "P", "P", "P", "P", "Cr", "Cr", "Cr", "P", "P", "P", "P", "P", "P", "Cr", "Cr", "Cr", "P", "P", "P", "P", "P", "P", "Cr", "Cr", "Cr", "P", "P", "P", "P", "P", "P", "Cr", "Cr", "Cr", "P", "P", "P", "P", "P", "P", "Cr", "Cr", "Cr", "P", "P", "P", "P", "P", "P", "Cr", "Cr", "Cr"], "cartesian_positions_angstrom": [[-10.348, 2.362, -17.972], [-14.167, 0.454, -17.908], [-6.495, 4.015, -17.918], [-1.253, 0.679, -17.246], [-5.141, -1.049, -17.297], [-9.032, -2.816, -17.23], [-7.375, -1.244, -16.772], [-3.49, 0.46, -16.682], [-11.332, -3.154, -16.596], [-7.522, 1.199, -16.423], [-10.837, 0.723, -16.336], [-3.156, 4.171, -16.109], [-13.069, 0.561, -15.906], [-5.428, 4.246, -15.89], [-9.396, 2.56, -15.821], [-5.434, 1.884, -15.649], [-2.18, 2.205, -15.673], [-11.423, -1.126, -15.461], [-3.759, -1.306, -15.089], [-7.465, -1.889, -14.636], [-10.838, -4.085, -14.577], [-0.672, -0.283, -13.78], [-8.873, -3.515, -13.691], [-9.458, 1.401, -13.628], [-11.349, -0.026, -13.488], [-5.849, 1.276, -13.459], [-2.232, 1.422, -13.476], [-4.01, -0.047, -13.265], [-7.686, -0.116, -13.253], [-3.928, 4.171, -11.671], [-1.988, 2.812, -11.614], [-5.78, 2.71, -11.575], [-11.514, -1.395, -11.587], [-9.515, -2.699, -11.533], [-9.575, 2.619, -11.554], [-3.86, -1.413, -11.409], [-7.601, -1.375, -11.328], [-0.044, 0.044, -9.702], [-9.601, -4.122, -9.664], [-1.96, 1.422, -9.674], [-11.518, -0.042, -9.64], [-5.749, 1.379, -9.616], [-9.597, 1.318, -9.607], [-3.842, 0.009, -9.562], [-7.649, 0.013, -9.483], [-3.855, 4.124, -7.743], [-9.609, -2.746, -7.725], [-1.941, 2.737, -7.72], [-9.604, 2.702, -7.691], [-5.754, 2.74, -7.698], [-11.536, -1.381, -7.707], [-3.842, -1.357, -7.66], [-7.681, -1.385, -7.628], [-1.928, 1.374, -5.784], [-9.614, -4.082, -5.78], [-9.612, 1.353, -5.765], [-5.763, 1.369, -5.775], [-11.535, -0.011, -5.782], [-7.685, 0.001, -5.744], [-3.844, 0.005, -5.753], [-0.002, 0.006, -5.787], [-11.539, -1.36, -3.846], [-7.693, -1.36, -3.846], [-3.846, -1.36, -3.846], [-3.846, 4.08, -3.846], [-5.77, -2.72, -3.846], [-5.77, 2.72, -3.846], [-1.923, 2.72, -3.846], [-9.616, -2.72, -3.846], [-9.616, 1.36, -1.923], [-5.77, 1.36, -1.923], [-1.923, 1.36, -1.923], [-9.616, -4.08, -1.923], [-3.846, 0.0, -1.923], [-3.846, 5.44, -1.923], [-11.539, 0.0, -1.923], [-7.693, 0.0, -1.923], [-3.846, -1.36, 0.0], [-3.846, 4.08, 0.0], [-11.539, -1.36, 0.0], [-7.693, -1.36, 0.0], [-1.923, 2.72, 0.0], [-9.616, -2.72, 0.0], [-5.77, -2.72, 0.0], [-5.77, 2.72, 0.0], [-1.923, 1.36, 1.923], [-9.616, -4.08, 1.923], [-9.616, 1.36, 1.923], [-5.77, 1.36, 1.923], [-11.539, 0.0, 1.923], [-7.693, 0.0, 1.923], [-3.846, 0.0, 1.923], [0.0, 0.0, 1.923], [-11.539, -1.36, 3.846], [-7.693, -1.36, 3.846], [-3.846, -1.36, 3.846], [-3.846, 4.08, 3.846], [-9.616, 2.72, 3.846], [-5.77, 2.72, 3.846], [-1.923, 2.72, 3.846], [-9.616, -2.72, 3.846], [-9.626, 1.389, 5.783], [-5.777, 1.356, 5.748], [-1.928, 1.383, 5.836], [-9.629, -4.11, 5.743], [-3.842, 0.009, 5.784], [-3.862, 5.426, 5.784], [-11.538, -0.007, 5.773], [-7.715, 0.02, 5.723], [-7.762, -1.376, 7.584], [-5.781, 2.728, 7.647], [-11.535, -1.386, 7.684], [-5.786, -2.644, 7.696], [-3.867, 4.076, 7.721], [-9.642, -2.783, 7.662], [-3.822, -1.307, 7.744], [-1.927, 2.725, 7.833], [-7.798, 0.06, 9.395], [-5.806, 1.273, 9.466], [-9.702, 1.42, 9.588], [-9.628, -4.199, 9.554], [-11.531, -0.049, 9.595], [-3.891, 5.407, 9.667], [-3.801, 0.088, 9.695], [-1.859, 1.471, 9.904], [-7.818, -1.304, 11.235], [-9.633, -2.77, 11.373], [-5.992, 2.547, 11.354], [-5.95, -2.604, 11.482], [-11.355, -1.235, 11.616], [-4.13, 4.026, 11.561], [-3.924, -1.427, 11.479], [-12.991, -2.8, 11.999], [-8.363, -0.015, 12.972], [-4.588, 1.759, 13.18], [-10.64, 2.118, 13.508], [-9.988, -3.651, 13.468], [-2.943, 3.315, 13.575], [-6.817, 4.101, 13.572], [-6.723, 1.669, 13.723], [-10.57, -0.233, 13.699], [-12.841, -0.184, 13.872], [-4.691, 4.974, 13.539], [-8.692, 2.818, 14.398], [-4.738, -0.161, 14.547], [-12.402, -3.65, 14.255], [-8.667, -1.841, 14.479], [-6.978, -0.304, 14.997], [-3.153, 1.528, 15.094], [-10.903, -2.09, 15.036], [-13.43, -1.784, 15.639], [-5.691, 1.89, 15.74], [-9.505, 0.049, 15.733], [-4.041, 3.47, 16.381], [-7.953, 1.721, 16.383], [-11.816, -0.154, 16.278], [-11.753, -4.954, 16.123], [-4.044, -1.314, 16.384], [-7.954, -3.192, 16.159], [-6.019, -2.544, 17.122], [-9.825, -4.356, 17.059], [-2.044, -0.704, 17.066], [-5.89, -0.087, 17.194], [-9.742, -1.904, 17.13], [-2.006, 1.694, 17.151], [-4.283, 1.591, 17.843], [-8.137, -0.223, 17.826], [-11.99, -2.043, 17.791], [-6.832, 1.936, 18.426], [-10.692, 0.109, 18.392], [-2.975, 3.721, 18.391], [-5.243, 3.606, 19.082], [-9.104, 1.789, 19.066], [-12.938, -0.012, 19.026], [-1.332, 0.576, 19.046], [-5.186, -1.236, 19.081], [-9.023, -3.043, 19.022], [-7.108, -2.422, 19.928], [-10.949, -4.209, 19.872], [-3.251, -0.607, 19.91], [-7.03, -0.008, 19.926], [-10.869, -1.808, 19.883], [-3.184, 1.802, 19.907], [-5.438, 1.685, 20.549], [-9.286, -0.132, 20.561], [-13.126, -1.948, 20.537], [-7.978, 2.006, 21.138], [-11.828, 0.21, 21.113], [-4.139, 3.847, 21.123], [-6.396, 3.704, 21.823], [-10.216, 1.86, 21.81], [-14.072, 0.113, 21.736], [-2.512, 0.676, 21.865], [-6.279, -1.112, 21.886], [-10.112, -2.904, 21.852], [-8.158, -2.298, 22.797], [-12.087, -4.105, 22.658], [-4.365, -0.483, 22.841], [-8.138, 0.089, 22.655], [-12.046, -1.721, 22.609], [-4.328, 1.982, 22.644]]}}, {"contact_face": "(110)", "contact_strains_percent": [0.9, -4.5], "area_angstrom2": 104.6, "formula": "Cr32P68Si139", "electron_barrier_eV": 0.34, "hole_barrier_eV": 0.78, "interface_energy_J_per_m2": 1.41, "k_mesh": [4, 2, 1], "largest_force_eV_per_angstrom": 0.101, "relaxation_settled": true, "thickest_mixed_layer_angstrom": 0.4, "contact_atoms": 100, "contact_atoms_over_3.6_angstrom_from_the_semiconductors": 61, "structure_from_the_learned_potential": {"lattice_angstrom": [[-7.693, 5.44, 0.0], [-3.846, -10.879, 0.0], [-2.041, -0.981, 38.917]], "species": ["P", "P", "P", "P", "Cr", "Cr", "Cr", "Cr", "P", "P", "P", "P", "Cr", "P", "Cr", "Cr", "Cr", "P", "P", "P", "P", "P", "P", "P", "P", "P", "Si", "Si", "Si", "Si", "Si", "Si", "Si", "Si", "Si", "P", "Si", "Si", "Si", "Si", "Si", "Si", "Si", "Si", "Si", "Si", "Si", "Si", "Si", "Si", "Si", "Si", "Si", "Si", "Si", "Si", "Si", "Si", "Si", "Si", "Si", "Si", "Si", "Si", "Si", "Si", "Si", "Si", "Si", "Si", "Si", "Si", "Si", "Si", "Si", "Si", "Si", "Si", "Si", "Si", "Si", "Si", "Si", "Si", "Si", "Si", "Si", "Si", "Si", "Si", "Si", "Si", "Si", "Si", "Si", "Si", "Si", "Si", "Si", "Si", "Si", "Si", "Si", "Si", "Si", "Si", "Si", "Si", "Si", "Si", "Si", "Si", "Si", "Si", "Si", "Si", "Si", "Si", "Si", "Si", "Si", "Si", "Si", "Si", "Si", "Si", "Si", "Si", "Si", "Si", "Si", "Si", "Si", "Si", "Si", "Si", "Si", "Si", "Si", "Si", "Si", "Si", "Si", "Si", "Si", "Si", "Si", "Si", "Si", "Si", "Si", "Si", "Si", "Si", "Si", "Si", "Si", "Si", "Si", "Si", "Si", "Si", "Si", "Si", "Si", "Si", "P", "P", "P", "P", "P", "P", "P", "P", "Cr", "Cr", "Cr", "P", "Cr", "P", "P", "P", "P", "Cr", "Cr", "Cr", "Cr", "P", "P", "P", "P", "P", "P", "P", "P", "Cr", "Cr", "Cr", "Cr", "P", "P", "P", "P", "P", "P", "P", "P", "Cr", "Cr", "Cr", "Cr", "P", "P", "P", "P", "P", "P", "P", "P", "Cr", "Cr", "Cr", "Cr", "P", "P", "P", "P", "P", "P", "P", "P", "Cr", "Cr", "Cr", "Cr", "P", "P", "P", "P"], "cartesian_positions_angstrom": [[-7.401, 2.947, -15.408], [-5.47, -5.21, -15.39], [-6.434, -1.155, -15.34], [-4.453, -9.239, -15.301], [-5.77, -7.45, -14.825], [-7.65, 0.715, -14.825], [-6.705, -3.389, -14.774], [-0.936, -0.662, -14.728], [-8.002, -6.876, -14.702], [-3.179, -0.149, -14.673], [-2.235, -4.212, -14.62], [-8.97, -2.815, -14.581], [-5.633, 2.345, -13.939], [-3.398, 1.879, -13.906], [-4.659, -1.661, -13.858], [-10.392, -4.473, -13.824], [-3.715, -5.744, -13.803], [-2.398, -2.26, -13.684], [-9.041, -0.839, -13.623], [-8.14, -4.961, -13.603], [-5.845, 0.184, -13.306], [-5.002, -3.873, -13.255], [-6.741, 4.216, -13.26], [-0.809, 0.525, -12.707], [-7.424, 1.363, -12.625], [-5.484, -6.91, -12.549], [-6.16, -8.918, -11.757], [-7.495, -6.175, -11.723], [-4.728, 2.591, -11.716], [-9.921, -3.166, -11.665], [-8.066, -1.675, -11.623], [-3.456, -6.605, -11.588], [-5.864, -2.693, -11.547], [-3.992, -1.275, -11.45], [-2.038, -2.545, -11.415], [-7.971, 4.318, -11.345], [-7.679, -0.036, -9.828], [-5.736, 1.448, -9.758], [-1.862, -4.074, -9.626], [-3.801, -5.388, -9.615], [-5.709, -3.996, -9.576], [-7.626, -5.315, -9.572], [-9.646, -4.128, -9.566], [-3.912, 0.027, -9.514], [-1.947, 1.301, -9.52], [-7.7, 5.427, -9.388], [-7.677, -1.306, -7.778], [-5.757, 2.698, -7.739], [-7.688, -6.795, -7.73], [-1.925, -2.748, -7.67], [-3.835, -6.766, -7.704], [-9.607, -2.679, -7.714], [-5.76, -8.121, -7.692], [-5.768, -2.684, -7.652], [-3.841, -1.377, -7.645], [-7.691, 4.002, -7.578], [-5.781, -4.085, -5.762], [-5.754, 1.356, -5.786], [-1.922, -4.103, -5.755], [-5.763, -9.504, -5.773], [-9.604, -4.056, -5.785], [-3.829, 0.008, -5.754], [-7.702, -5.444, -5.782], [0.011, 0.022, -5.744], [-3.854, -5.437, -5.762], [-7.684, -0.006, -5.795], [-3.846, -1.36, -3.846], [-7.693, -6.8, -3.846], [-7.693, 4.08, -3.846], [-3.846, -6.8, -3.846], [-7.693, -1.36, -3.846], [-5.77, -8.159, -3.846], [-5.77, -2.72, -3.846], [-9.616, -2.72, -3.846], [-1.923, -2.72, -3.846], [-5.77, 2.72, -3.846], [-5.77, -9.519, -1.923], [-5.77, -4.08, -1.923], [-9.616, -4.08, -1.923], [-1.923, -4.08, -1.923], [-5.77, 1.36, -1.923], [-3.846, -5.44, -1.923], [-3.846, 0.0, -1.923], [-7.693, 0.0, -1.923], [0.0, 0.0, -1.923], [-7.693, -5.44, -1.923], [-3.846, -6.8, 0.0], [-3.846, -1.36, 0.0], [-7.693, -1.36, 0.0], [-7.693, 4.08, 0.0], [-7.693, -6.8, 0.0], [-1.923, -2.72, 0.0], [-5.77, -8.159, 0.0], [-5.77, 2.72, 0.0], [-9.616, -2.72, 0.0], [-5.77, -2.72, 0.0], [-1.923, -4.08, 1.923], [-5.77, -9.519, 1.923], [-5.77, 1.36, 1.923], [-9.616, -4.08, 1.923], [-5.77, -4.08, 1.923], [0.0, 0.0, 1.923], [-3.846, -5.44, 1.923], [-7.693, -5.44, 1.923], [-7.693, 0.0, 1.923], [-3.846, 0.0, 1.923], [-7.693, 4.08, 3.846], [-3.846, -6.8, 3.846], [-7.693, -6.8, 3.846], [-7.693, -1.36, 3.846], [-3.846, -1.36, 3.846], [-9.616, -2.72, 3.846], [-1.923, -2.72, 3.846], [-5.77, -2.72, 3.846], [-5.77, 2.72, 3.846], [-5.77, -8.159, 3.846], [-9.621, -4.074, 5.774], [-1.932, -4.09, 5.769], [-5.768, -4.082, 5.769], [-5.769, 1.353, 5.765], [-5.776, -9.51, 5.788], [-7.693, 0.001, 5.766], [-0.008, 0.008, 5.745], [-3.844, -0.003, 5.777], [-7.7, -5.434, 5.761], [-3.855, -5.453, 5.791], [-7.709, 4.061, 7.634], [-7.715, -6.797, 7.677], [-9.614, -2.7, 7.694], [-7.683, -1.36, 7.686], [-5.758, -2.72, 7.691], [-5.779, 2.712, 7.687], [-3.838, -1.357, 7.712], [-5.796, -8.153, 7.731], [-1.94, -2.748, 7.705], [-3.861, -6.808, 7.739], [-3.851, -10.819, 9.471], [-7.702, -5.428, 9.582], [-5.779, -4.115, 9.588], [-9.621, -4.053, 9.617], [-7.694, -0.013, 9.615], [-5.769, 1.338, 9.612], [-1.946, -4.134, 9.629], [-3.85, -0.003, 9.656], [-5.776, -9.504, 9.677], [-3.877, -5.501, 9.714], [-7.72, 4.094, 11.286], [-5.766, 2.79, 11.448], [-7.629, -6.836, 11.455], [-1.904, -2.688, 11.468], [-3.911, -1.479, 11.503], [-5.828, -2.798, 11.516], [-7.714, -1.376, 11.529], [-9.644, -2.679, 11.556], [-5.8, -8.257, 11.712], [-3.86, -6.772, 11.767], [-11.279, -5.608, 13.24], [-9.456, -4.218, 13.315], [-7.536, -5.533, 13.389], [-5.668, -4.105, 13.489], [-8.077, -0.177, 13.508], [-3.49, -5.148, 13.554], [-1.632, -3.634, 13.576], [-4.027, -0.606, 13.65], [-2.923, 1.514, 13.695], [-5.4, 2.136, 13.704], [-6.047, 0.114, 14.474], [-6.894, 3.589, 14.599], [-0.971, -0.048, 15.114], [-6.55, -2.915, 15.179], [-5.56, -7.02, 15.216], [-3.41, -1.821, 15.535], [-2.516, -5.986, 15.529], [-9.148, -4.506, 15.58], [-7.816, -1.036, 15.719], [-1.163, -2.303, 15.734], [-6.882, -5.133, 15.766], [-4.301, 2.232, 15.835], [-5.958, -9.118, 15.918], [-2.581, -3.977, 16.474], [-9.324, -2.566, 16.526], [-8.372, -6.618, 16.577], [-3.546, 0.097, 16.631], [-6.771, 4.763, 16.637], [-4.845, -3.397, 16.686], [-5.783, 0.665, 16.746], [-3.885, -7.48, 16.75], [-5.124, -5.639, 17.227], [-4.137, -9.699, 17.24], [-7.098, 2.466, 17.205], [-6.078, -1.575, 17.308], [-7.872, 0.148, 17.766], [-1.126, -1.211, 17.851], [-6.892, -3.944, 17.884], [-5.933, -8.001, 17.955], [-8.149, -2.11, 18.551], [-7.196, -6.174, 18.58], [-1.432, -3.467, 18.508], [-2.374, 0.606, 18.601], [-2.7, -6.994, 18.576], [-9.449, -5.645, 18.549], [-3.671, -2.924, 18.536], [-4.625, 1.145, 18.605], [-4.811, 3.132, 19.436], [-3.842, -0.967, 19.453], [-9.618, -3.676, 19.435], [-2.898, -5.026, 19.423], [-7.07, 3.642, 19.422], [-6.105, -0.443, 19.452], [-4.173, -8.596, 19.482], [-5.143, -4.51, 19.458], [-0.637, 0.026, 20.117], [-7.391, 1.381, 20.073], [-5.445, -6.769, 20.141], [-6.412, -2.698, 20.113], [-7.184, -5.057, 20.714], [-6.202, -9.136, 20.751], [-8.148, -0.982, 20.688], [-1.414, -2.336, 20.693], [-8.453, -3.243, 21.376], [-7.488, -7.316, 21.38], [-1.728, -4.596, 21.356], [-2.678, -0.521, 21.404], [-3.008, -8.165, 21.414], [-5.902, 4.087, 21.375], [-3.981, -4.078, 21.399], [-4.935, -0.007, 21.393], [-5.122, 1.975, 22.232], [-4.147, -2.106, 22.278], [-9.922, -4.837, 22.291], [-3.207, -6.193, 22.262], [-7.373, 2.513, 22.24], [-6.401, -1.579, 22.261], [-4.471, -9.734, 22.317], [-5.444, -5.647, 22.284], [-0.92, -1.099, 22.968], [-7.658, 0.252, 22.887], [-5.722, -7.907, 23.065], [-6.7, -3.817, 22.944]]}, "structure_relaxed_in_r2scan": {"lattice_angstrom": [[-7.693, 5.44, 0.0], [-3.846, -10.879, 0.0], [-2.062, -0.869, 38.88]], "species": ["P", "P", "P", "P", "Cr", "Cr", "Cr", "Cr", "P", "P", "P", "P", "Cr", "P", "Cr", "Cr", "Cr", "P", "P", "P", "P", "P", "P", "P", "P", "P", "Si", "Si", "Si", "Si", "Si", "Si", "Si", "Si", "Si", "P", "Si", "Si", "Si", "Si", "Si", "Si", "Si", "Si", "Si", "Si", "Si", "Si", "Si", "Si", "Si", "Si", "Si", "Si", "Si", "Si", "Si", "Si", "Si", "Si", "Si", "Si", "Si", "Si", "Si", "Si", "Si", "Si", "Si", "Si", "Si", "Si", "Si", "Si", "Si", "Si", "Si", "Si", "Si", "Si", "Si", "Si", "Si", "Si", "Si", "Si", "Si", "Si", "Si", "Si", "Si", "Si", "Si", "Si", "Si", "Si", "Si", "Si", "Si", "Si", "Si", "Si", "Si", "Si", "Si", "Si", "Si", "Si", "Si", "Si", "Si", "Si", "Si", "Si", "Si", "Si", "Si", "Si", "Si", "Si", "Si", "Si", "Si", "Si", "Si", "Si", "Si", "Si", "Si", "Si", "Si", "Si", "Si", "Si", "Si", "Si", "Si", "Si", "Si", "Si", "Si", "Si", "Si", "Si", "Si", "Si", "Si", "Si", "Si", "Si", "Si", "Si", "Si", "Si", "Si", "Si", "Si", "Si", "Si", "Si", "Si", "Si", "Si", "Si", "Si", "Si", "P", "P", "P", "P", "P", "P", "P", "P", "Cr", "Cr", "Cr", "P", "Cr", "P", "P", "P", "P", "Cr", "Cr", "Cr", "Cr", "P", "P", "P", "P", "P", "P", "P", "P", "Cr", "Cr", "Cr", "Cr", "P", "P", "P", "P", "P", "P", "P", "P", "Cr", "Cr", "Cr", "Cr", "P", "P", "P", "P", "P", "P", "P", "P", "Cr", "Cr", "Cr", "Cr", "P", "P", "P", "P", "P", "P", "P", "P", "Cr", "Cr", "Cr", "Cr", "P", "P", "P", "P"], "cartesian_positions_angstrom": [[-7.382, 2.88, -15.4], [-5.46, -5.268, -15.434], [-6.413, -1.222, -15.343], [-4.463, -9.32, -15.326], [-5.71, -7.496, -14.822], [-7.631, 0.676, -14.83], [-6.685, -3.433, -14.805], [-0.902, -0.702, -14.72], [-7.972, -6.923, -14.69], [-3.164, -0.219, -14.676], [-2.22, -4.252, -14.618], [-8.946, -2.851, -14.594], [-5.608, 2.313, -13.962], [-3.377, 1.806, -13.95], [-4.65, -1.722, -13.797], [-10.398, -4.514, -13.864], [-3.758, -5.787, -13.846], [-2.382, -2.302, -13.664], [-9.063, -0.847, -13.65], [-8.131, -4.971, -13.596], [-5.849, 0.142, -13.334], [-4.985, -3.941, -13.278], [-6.748, 4.185, -13.268], [-0.79, 0.49, -12.708], [-7.369, 1.348, -12.612], [-5.51, -6.932, -12.49], [-6.193, -8.981, -11.782], [-7.531, -6.165, -11.701], [-4.745, 2.584, -11.708], [-9.942, -3.162, -11.714], [-8.074, -1.667, -11.622], [-3.469, -6.59, -11.589], [-5.888, -2.67, -11.627], [-3.97, -1.27, -11.431], [-2.044, -2.56, -11.377], [-7.984, 4.314, -11.334], [-7.694, -0.047, -9.805], [-5.765, 1.461, -9.759], [-1.874, -4.088, -9.596], [-3.824, -5.379, -9.617], [-5.714, -3.957, -9.611], [-7.645, -5.276, -9.566], [-9.674, -4.093, -9.595], [-3.928, 0.045, -9.507], [-1.945, 1.291, -9.526], [-7.698, 5.414, -9.364], [-7.688, -1.312, -7.765], [-5.767, 2.699, -7.737], [-7.699, -6.784, -7.739], [-1.932, -2.738, -7.664], [-3.851, -6.763, -7.706], [-9.62, -2.677, -7.72], [-5.77, -8.122, -7.701], [-5.77, -2.676, -7.66], [-3.85, -1.366, -7.646], [-7.693, 4.003, -7.556], [-5.785, -4.081, -5.77], [-5.76, 1.359, -5.787], [-1.93, -4.098, -5.754], [-5.767, -9.494, -5.778], [-9.609, -4.053, -5.79], [-3.831, 0.015, -5.752], [-7.704, -5.445, -5.786], [0.005, 0.03, -5.737], [-3.86, -5.436, -5.764], [-7.69, -0.003, -5.793], [-3.846, -1.36, -3.846], [-7.693, -6.8, -3.846], [-7.693, 4.08, -3.846], [-3.846, -6.8, -3.846], [-7.693, -1.36, -3.846], [-5.77, -8.159, -3.846], [-5.77, -2.72, -3.846], [-9.616, -2.72, -3.846], [-1.923, -2.72, -3.846], [-5.77, 2.72, -3.846], [-5.77, -9.519, -1.923], [-5.77, -4.08, -1.923], [-9.616, -4.08, -1.923], [-1.923, -4.08, -1.923], [-5.77, 1.36, -1.923], [-3.846, -5.44, -1.923], [-3.846, 0.0, -1.923], [-7.693, 0.0, -1.923], [0.0, 0.0, -1.923], [-7.693, -5.44, -1.923], [-3.846, -6.8, 0.0], [-3.846, -1.36, 0.0], [-7.693, -1.36, 0.0], [-7.693, 4.08, 0.0], [-7.693, -6.8, 0.0], [-1.923, -2.72, 0.0], [-5.77, -8.159, 0.0], [-5.77, 2.72, 0.0], [-9.616, -2.72, 0.0], [-5.77, -2.72, 0.0], [-1.923, -4.08, 1.923], [-5.77, -9.519, 1.923], [-5.77, 1.36, 1.923], [-9.616, -4.08, 1.923], [-5.77, -4.08, 1.923], [0.0, 0.0, 1.923], [-3.846, -5.44, 1.923], [-7.693, -5.44, 1.923], [-7.693, 0.0, 1.923], [-3.846, 0.0, 1.923], [-7.693, 4.08, 3.846], [-3.846, -6.8, 3.846], [-7.693, -6.8, 3.846], [-7.693, -1.36, 3.846], [-3.846, -1.36, 3.846], [-9.616, -2.72, 3.846], [-1.923, -2.72, 3.846], [-5.77, -2.72, 3.846], [-5.77, 2.72, 3.846], [-5.77, -8.159, 3.846], [-9.619, -4.077, 5.775], [-1.928, -4.087, 5.774], [-5.762, -4.081, 5.771], [-5.764, 1.352, 5.765], [-5.773, -9.511, 5.787], [-7.69, 0.001, 5.768], [-0.005, 0.002, 5.746], [-3.839, -0.005, 5.779], [-7.694, -5.433, 5.764], [-3.847, -5.454, 5.793], [-7.697, 4.055, 7.633], [-7.708, -6.795, 7.681], [-9.606, -2.707, 7.697], [-7.678, -1.362, 7.688], [-5.751, -2.718, 7.692], [-5.767, 2.705, 7.689], [-3.83, -1.358, 7.716], [-5.787, -8.151, 7.726], [-1.93, -2.75, 7.715], [-3.853, -6.808, 7.742], [-3.845, -10.815, 9.458], [-7.69, -5.432, 9.594], [-5.77, -4.113, 9.588], [-9.611, -4.061, 9.62], [-7.681, -0.016, 9.616], [-5.757, 1.333, 9.612], [-1.934, -4.138, 9.642], [-3.829, -0.002, 9.657], [-5.76, -9.498, 9.666], [-3.868, -5.496, 9.715], [-7.719, 4.102, 11.267], [-5.765, 2.792, 11.438], [-7.612, -6.854, 11.456], [-1.87, -2.725, 11.506], [-3.867, -1.49, 11.494], [-5.8, -2.79, 11.509], [-7.691, -1.381, 11.526], [-9.631, -2.678, 11.548], [-5.773, -8.279, 11.711], [-3.846, -6.77, 11.761], [-11.263, -5.629, 13.232], [-9.454, -4.214, 13.299], [-7.544, -5.526, 13.372], [-5.659, -4.115, 13.487], [-8.062, -0.209, 13.52], [-3.494, -5.16, 13.572], [-1.608, -3.651, 13.639], [-3.976, -0.608, 13.648], [-2.931, 1.561, 13.713], [-5.396, 2.141, 13.684], [-6.009, 0.093, 14.444], [-6.898, 3.582, 14.597], [-0.946, -0.058, 15.142], [-6.552, -2.924, 15.188], [-5.577, -7.033, 15.234], [-3.4, -1.851, 15.529], [-2.493, -6.016, 15.562], [-9.163, -4.523, 15.58], [-7.787, -1.051, 15.758], [-1.141, -2.313, 15.781], [-6.878, -5.147, 15.763], [-4.305, 2.216, 15.887], [-5.962, -9.133, 15.957], [-2.582, -3.985, 16.499], [-9.336, -2.577, 16.53], [-8.382, -6.624, 16.571], [-3.563, 0.089, 16.651], [-6.802, 4.739, 16.641], [-4.849, -3.411, 16.709], [-5.832, 0.65, 16.751], [-3.918, -7.513, 16.752], [-5.138, -5.636, 17.244], [-4.169, -9.714, 17.283], [-7.088, 2.472, 17.247], [-6.085, -1.582, 17.352], [-7.883, 0.13, 17.809], [-1.144, -1.219, 17.855], [-6.906, -3.948, 17.894], [-5.96, -8.017, 18.005], [-8.159, -2.094, 18.551], [-7.189, -6.161, 18.581], [-1.422, -3.462, 18.536], [-2.38, 0.609, 18.612], [-2.711, -7.004, 18.574], [-9.446, -5.65, 18.534], [-3.661, -2.927, 18.546], [-4.632, 1.133, 18.603], [-4.822, 3.14, 19.422], [-3.858, -0.965, 19.461], [-9.629, -3.672, 19.42], [-2.909, -5.02, 19.418], [-7.086, 3.648, 19.406], [-6.121, -0.44, 19.449], [-4.187, -8.593, 19.463], [-5.16, -4.506, 19.449], [-0.626, 0.058, 20.125], [-7.38, 1.417, 20.086], [-5.427, -6.731, 20.139], [-6.399, -2.665, 20.113], [-7.208, -5.048, 20.691], [-6.227, -9.134, 20.727], [-8.186, -0.983, 20.665], [-1.437, -2.332, 20.672], [-8.45, -3.206, 21.351], [-7.486, -7.276, 21.358], [-1.724, -4.56, 21.346], [-2.675, -0.488, 21.399], [-3.006, -8.133, 21.384], [-5.903, 4.124, 21.346], [-3.977, -4.046, 21.378], [-4.941, 0.028, 21.383], [-5.129, 2.032, 22.215], [-4.164, -2.068, 22.26], [-9.946, -4.79, 22.25], [-3.217, -6.153, 22.232], [-7.378, 2.552, 22.216], [-6.42, -1.555, 22.231], [-4.489, -9.692, 22.265], [-5.45, -5.616, 22.256], [-0.912, -1.049, 22.944], [-7.659, 0.3, 22.856], [-5.721, -7.844, 22.991], [-6.705, -3.769, 22.899]]}}], "notes_on_the_results": {"notes": ["the search could add or remove atoms at the chemical potentials given, as if from a reservoir, and the interface energy includes what that gained; had the two crystals been their only source, with pure elements left over, the same cells would give 1.32 J/m², or less if those elements reacted in turn"]}, "run_times": ["structure search with the learned potential PET-MAD, 7 runs (150 to 239 atoms): 716 to 1,206 s each on 16 vCPUs (AMD EPYC).", "r²SCAN relaxation in our DFT code, 4 runs (191 to 239 atoms): 155 to 440 s each on 16 vCPUs (AMD EPYC, Intel Xeon).", "r²SCAN single point in our DFT code (191 atoms): 1,118 s on 16 vCPUs (AMD EPYC).", "r²SCAN single point in our DFT code, 3 runs (193 to 239 atoms): 131 to 243 s each on 16 vCPUs (AMD EPYC, Intel Xeon)."]}